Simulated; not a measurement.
{"formula": "Nd3Ga5O12", "space_group": "Ia-3d", "property": "refractive index and optical absorption", "method": {"name": "r²SCAN by independent particles, moved to HSE06's gap, without excitons, local fields, phonons or spin–orbit coupling", "program": "our DFT code", "known_error": "We have no test with 4f electrons held in the core, and in our tests on 54 other crystals with direct gaps over 1.2 eV, it missed the refractive index measured below the gap by 3% on average."}, "notes": ["The 4f electrons of Nd are held in the core, so every transition from or to them is missing, and the real crystal can absorb light below these onsets.", "The remaining notes are on the crystal's structure and ground state.", "Nd is calculated as trivalent, with its 4f electrons held in the core, so their moment and levels are left out. Its PAW file is pslibrary's, regenerated with an added f projector that was set by agreement with VASP.", "The gap in r²SCAN is usually too narrow, but the 4f levels that are left out, above all Pr's and Tb's, can really lie inside a wide gap, and make the real one narrower still."], "values": {"refractive_index_at_long_wavelengths": 1.92, "electronic_permittivity": 3.68, "refractive_index_at_589_nm": 1.95, "abbe_number": 45, "onset_of_direct_absorption_at_1_per_μm_eV": 4.98, "onset_above_band_gap_eV": 0.01, "onset_of_direct_absorption_at_10_per_μm_eV": 6.18, "direct_absorption_at_589_nm_per_μm": 0, "efficiency_of_an_ideal_solar_cell_0.5_μm_thick_by_direct_absorption_percent": 0.0}, "measured": ["The measured refractive index is 1.985, for white light, by immersion in oils, on a powder (Swanson et al., NBS Monograph 25, Section 1, 1962).", "An index that is measured with visible or near-infrared light lies above its long-wavelength limit, and the more so the nearer the light is to the gap.", "Measured: electronic permittivity 3.72 (garnet)."], "structure": {"cell": {"a": 12.53}, "sites": [["Nd", "24c", 0.125, 0, 0.25], ["Ga", "16a", 0, 0, 0], ["Ga", "24d", 0.375, 0, 0.25], ["O", "96h", 0.0304, 0.0519, 0.6483]], "relaxed_in": "r²SCAN", "starting_structure": "a calculated one from the Materials Project"}, "ground_state": {"method": "r²SCAN", "program": "our DFT code", "energy_above_hull_meV_per_atom": 0, "magnetic_order_without_4f_moments": "none"}, "notes_on_the_results": {"notes": ["Every transition is moved up by 1.09 eV, which makes the least direct gap 4.97 eV, as in HSE06. That is also its band gap.", "The transition across r²SCAN's least direct gap, at Γ, is allowed: its Kane energy 2|p|²/m is 4.69 eV, as a mean over polarisations. That is summed over the 3 transitions within about 0.03 eV of the lowest.", "Up to 12 eV, the mean ε₂, smoothed by 0.1 eV, has peaks of 5.3 at 8.6 eV and 5.6 at 10.6 eV.", "The onsets share the error of HSE06's gap. In our tests on crystals other than halides to which it gave 4 to 6 eV, HSE06 missed 14 measured band gaps by 0.4 eV on average, nearly always too narrow, and 28 edges of absorption by as much, either way."]}, "run_times": {"this_property": ["Our DFT code, HSE06 single point (80 atoms, 2×2×2 k-mesh): 5.5 min on 32 vCPUs (Intel Xeon).", "Our DFT code, r²SCAN single point with independent-particle optics (80 atoms, 3×3×3 k-mesh, 619 bands, k·p interpolation between the k-points): 99 s on 16 vCPUs (Intel Xeon).", "Our DFT code, r²SCAN single point with independent-particle optics (80 atoms, 3×3×3 k-mesh, 1 k-point for the optics, 190 empty bands): 32 s on 16 vCPUs (AMD EPYC).", "Together these used 3.5 vCPU-hours."]}}